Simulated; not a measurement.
{"formula": "Nb", "space_group": "Im-3m", "property": "a first look at the mean thermal expansion and, from orthorhombic up, each axis's", "method": {"name": "quasi-harmonic phonons in a learned potential, starting from the crystal as relaxed in r²SCAN", "program": "the learned potential PET-MAD", "settings": {"potential": "PET-MAD"}, "run_in": "PET-MAD", "by_quantity": ["bulk modulus: PET-MAD, Reuss's bound at 300 K, on a structure that the potential relaxed and DFT didn't", "Grüneisen parameter, linear thermal expansion: PET-MAD, quasi-harmonic to first order, on a structure that the potential relaxed and DFT didn't, at 300 K", "heat capacity: PET-MAD, quasi-harmonic to first order, at constant pressure, on a structure that the potential relaxed and DFT didn't, at 300 K", "mean linear thermal expansion: PET-MAD, quasi-harmonic to first order, on a structure that the potential relaxed and DFT didn't"], "in_general": "The potential, not DFT, relaxes the crystal, whose phonons are calculated with it pulled and pushed. Grüneisen's relation gives the expansion, at the volume of 0 K. A potential's phonons can change erratically with strain. Which axis expands most is often wrong. The potential gives the forces and stresses. Our own scripts relax the crystal and take its compliance and force constants by finite differences, phonopy interpolates those, and the scripts sum over the modes.", "caveats": ["This first-order formula was chosen here over the full quasi-harmonic one because it matched measured expansions better, and this crystal may have been among those compared."]}, "values": {"mean_linear_thermal_expansion_at_300_K_by_a_learned_potential_in_10⁻⁶/K": 7.1, "mean_linear_thermal_expansion_from_300_to_1000_K_by_a_learned_potential_in_10⁻⁶/K": 7.3, "mean_Grüneisen_parameter_at_300_K_by_a_learned_potential": 1.07, "thermal_pressure_coefficient_at_300_K_by_a_learned_potential_in_MPa/K": 2.35, "Reuss_bulk_modulus_at_300_K_by_a_learned_potential_in_GPa": "109.4 (and 109.8 at 0 K without vibrations)", "heat_capacity_at_constant_pressure_at_300_K_by_a_learned_potential_in_J/(K·mol_of_atoms)": 24.3, "thermal_expansion_along_a_at_300_K_by_a_learned_potential_in_10⁻⁶/K": 7.1, "thermal_expansion_along_b_at_300_K_by_a_learned_potential_in_10⁻⁶/K": 7.1, "thermal_expansion_along_c_at_300_K_by_a_learned_potential_in_10⁻⁶/K": 7.1}, "structure": {"cell": {"a": 3.302}, "sites": [["Nb", "2a", 0, 0, 0]], "relaxed_in": "r²SCAN", "starting_structure": "a measured one from the Crystallography Open Database"}, "notes_on_the_results": {"notes": ["Thermal expansion, quasi-harmonic to first order, in the learned potential PET-MAD, which learned r²SCAN. The potential itself relaxed the crystal, to 18.25 Å³ per atom, and every value here is for that structure, which DFT didn't relax. The phonons are on a dense mesh, with the crystal pulled and pushed a little. It leaves out electrons, spins, defects, melting and other changes of phase, and any anharmonicity beyond the modes' shift with strain.", "At 300 K the mean linear coefficient is 7.1 × 10⁻⁶/K. The mean coefficient is 5.4 at 100 K, 6.8 at 200 K, 7.3 at 400 K, 7.3 at 500 K, 7.4 at 700 K, 7.4 at 1000 K and 7.4 at 1300 K, and averages 7.3 from 300 to 1000 K. The modes and the stiffness are kept as at 0 K, so a real crystal's coefficient usually rises further when hot.", "At 300 K the coefficient is the mean Grüneisen parameter, 1.07, times the heat capacity, 2.19 J/(K cm³), over three times the bulk modulus, 109.7 GPa by Reuss's bound, all at the volume that zero-point motion gives at 0 K. The first two multiply to the thermal pressure coefficient, by which the pressure rises at fixed volume: 2.35 MPa/K.", "The lowest third of the modes, at 87 cm⁻¹ on average, have a Grüneisen parameter of 0.82, and add 1.9 × 10⁻⁶/K to the mean coefficient. For the middle third (134 cm⁻¹) those are 1.03 and 2.3, and for the highest (168 cm⁻¹) 1.38 and 3.0.", "Zero-point motion changes the static crystal's volume by +0.22%, and warming to 300 K by a further +0.47%. That takes the bulk modulus from the static crystal's 109.8 GPa to 109.4. The heat capacity at 300 K is 24.1 J/(K·mol of atoms) at constant volume, and 24.3 at constant pressure."]}, "run_times": {"this_calculation": ["The learned potential PET-MAD, relaxation (1 atom): 12 s on 4 vCPUs (AMD EPYC).", "The learned potential PET-MAD, relaxation, and quasi-harmonic phonons in supercells (1-atom unit cell): 30 s on 4 vCPUs (AMD EPYC).", "Together these used 2.8 vCPU-minutes."]}}